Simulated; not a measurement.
{"material": "amorphous Al₇₈Si₂₂ oxide", "family": "silicate glasses and oxynitrides", "design": {"base": "Al", "second": "Si", "second_percent": 22, "third": null, "third_percent": 0, "fourth": null, "fourth_percent": 0, "nitrogen": 0}, "nominal_atomic_percent": {"Al": 29.89, "O": 61.69, "Si": 8.43}, "method": "One cell of this glass, which learned potentials quenched from the melt and DFT then relaxed. One cell's values scatter about the glass's. Springs kept the hot anions from pairing. So fast a quench leaves more disorder than a real glass has, and the composition may really crystallise or unmix. VASP then calculated the cells in r²SCAN+rVV10 at one k-point, without spin. A learned potential proposes how the ions follow a strain or a field, and directions in which it slides are pinned. That can leave one cell's modulus a fifth too high. The moduli are Voigt's averages, an upper bound. Neighbours are counted within 1.32 times the cation's usual distance to its three nearest anions, and their means are over the cations. The mean bond length averages each kind of bond's median. The formation energy is from the elements' crystals and molecules, with no correction. The electrons' responses are plain r²SCAN's. The spectrum is of independent electrons on a finer mesh, with the empty bands raised by HSE06's shift. Tauc's line is fitted where α is 30,000 to 200,000 per cm, and no gap is given where it ends well below the cells' lowest transitions. The index is at 633 nm, from ε∞ in a finite field, with that spectrum's dispersion.", "check_against_measurements": {"summary": "Against measurements on dense films and bulk glasses of oxides and oxynitrides, this method's mean error, and its root-mean-square error in a change, were: density 1% low and 5% (45 cases); Young's modulus 18% low and 21% (29 cases); index 1% high and 3% (34 cases); dielectric constant κ 3% low and 37% (76 cases); Tauc gap 13% low and 23% (31 cases, and 1 with no value). Over amorphous materials of all sorts, they were 1% high and 2% for 50 bond lengths, and 1% high and 13% for 53 coordination numbers. No formation energy or thermal conductivity was compared.", "properties": {"density": {"bar": "met", "least_change_taken_as_resolved": "12%"}, "Young's modulus": {"bar": "missed, with an error in a change of 21% (23% among films), against a bar of 11% and 64% for predicting no change", "least_change_taken_as_resolved": "26%"}, "refractive index": {"bar": "missed, with an error in a change of 4.1% among films, against a bar of 3.5% and 19% for predicting no change", "least_change_taken_as_resolved": "7%"}, "dielectric constant κ": {"bar": "missed, with an error in a change of 37% (45% among films), against a bar of 15% and 90% for predicting no change", "least_change_taken_as_resolved": "45%"}, "Tauc gap": {"bar": "missed, with an error in a change of 23%, against a bar of 9% and 39% for predicting no change", "least_change_taken_as_resolved": "26%"}, "mean bond length": {"bar": "missed, with an error in a change of 2.7% among films, against a bar of 2% and 22% for predicting no change", "least_change_taken_as_resolved": "4%"}, "mean coordination number": {"bar": "missed, with an error in a change of 13% (15% among films), against a bar of 10% and 69% for predicting no change", "least_change_taken_as_resolved": "17%"}}}, "atoms_in_the_cell": {"Al": 30, "O": 63, "Si": 9}, "density_g_per_cm3": 2.954, "youngs_modulus_gpa": 112.66, "mean_coordination": 4.462, "mean_bond_length_angstrom": 1.774, "formation_energy_ev_per_atom": -3.124, "static_dielectric_constant": 8.173, "refractive_index": 1.627, "tauc_gap_ev": 5.844, "bulk_modulus_gpa": 90.408, "shear_modulus_gpa": 43.588, "electronic_dielectric_constant": 2.611, "hse06_gap_between_levels_at_gamma_ev": 5.715, "failures": [], "structure_from_the_learned_potential": {"cubic_cell_side_angstrom": 10.53, "positions_angstrom": {"Al": [[2.538, 5.137, 2.464], [9.81, 9.806, 7.903], [6.541, 2.739, 7.344], [3.317, 1.19, 8.135], [8.273, 6.241, 0.071], [3.719, 3.204, 10.46], [2.258, 8.954, 9.338], [5.953, 7.762, 5.084], [4.366, 8.553, 7.131], [10.31, 7.163, 8.473], [9.834, 0.256, 4.797], [5.151, 3.232, 2.012], [4.804, 0.43, 0.212], [7.639, 6.151, 7.446], [5.631, 7.209, 9.468], [4.947, 5.47, 6.893], [8.935, 8.085, 5.749], [0.65, 6.865, 0.914], [8.272, 0.454, 0.129], [3.593, 8.256, 1.117], [5.238, 0.488, 6.238], [10.336, 0.562, 2.035], [6.788, 10.047, 8.639], [1.989, 9.733, 3.113], [1.256, 4.005, 10.471], [4.653, 0.251, 3.129], [2.887, 5.835, 8.364], [7.492, 4.572, 2.454], [8.749, 7.07, 2.983], [3.458, 3.312, 5.983]], "O": [[6.439, 0.023, 10.295], [6.237, 10.039, 2.805], [1.926, 8.264, 4.061], [3.6, 6.569, 2.152], [8.255, 8.58, 3.882], [8.711, 10.186, 1.706], [6.605, 3.053, 3.094], [0.227, 10.114, 3.472], [4.673, 2.269, 6.992], [4.734, 7.036, 6.154], [1.924, 2.394, 0.22], [0.578, 8.758, 8.664], [7.206, 2.666, 5.722], [9.213, 5.514, 7.802], [5.758, 8.611, 8.366], [2.776, 4.479, 9.637], [7.247, 6.552, 9.218], [5.803, 5.092, 2.146], [2.23, 2.191, 7.153], [2.69, 0.697, 3.813], [7.881, 7.104, 1.477], [10.18, 1.013, 0.215], [0.525, 1.485, 5.281], [7.924, 4.532, 0.629], [8.506, 10.097, 9.092], [2.396, 3.151, 4.575], [6.513, 4.79, 7.114], [10.46, 3.845, 9.423], [7.395, 7.158, 5.944], [3.825, 9.498, 10.35], [2.006, 7.833, 0.313], [3.5, 3.803, 1.756], [7.8, 2.034, 0.723], [8.361, 0.673, 4.01], [8.475, 5.433, 3.496], [0.542, 2.071, 2.766], [5.244, 7.422, 0.684], [5.799, 7.332, 3.439], [6.55, 0.734, 7.416], [1.464, 10.452, 1.348], [10.402, 0.978, 7.753], [1.98, 0.288, 9.237], [10.191, 7.11, 5.02], [3.676, 9.386, 2.473], [7.353, 3.028, 8.846], [3.03, 7.811, 8.174], [4.158, 1.681, 9.605], [9.517, 9.736, 6.105], [1.231, 5.21, 1.202], [5.411, 9.336, 5.656], [4.909, 3.884, 4.958], [1.05, 5.865, 8.116], [9.04, 7.948, 7.58], [9.944, 6.719, 10.194], [3.318, 4.804, 6.919], [0.101, 3.543, 6.804], [4.675, 5.996, 8.668], [5.568, 3.425, 0.254], [3.837, 10.311, 7.24], [1.638, 5.653, 3.843], [4.678, 1.416, 1.742], [10.528, 7.286, 2.503], [5.245, 1.292, 4.568]], "Si": [[0.893, 7.058, 3.987], [7.783, 10.004, 3.095], [5.256, 6.597, 2.162], [1.27, 0.907, 0.037], [1.596, 1.925, 3.976], [10.477, 4.577, 8.008], [7.185, 3.216, 10.398], [0.633, 2.019, 6.864], [6.065, 2.774, 4.641]]}}, "structure_relaxed_by_dft": {"cubic_cell_side_angstrom": 10.518, "positions_angstrom": {"Al": [[2.531, 5.122, 2.474], [9.799, 9.792, 7.895], [6.533, 2.736, 7.338], [3.316, 1.19, 8.119], [8.26, 6.239, 0.072], [3.713, 3.196, 10.451], [2.253, 8.942, 9.322], [5.947, 7.75, 5.075], [4.357, 8.542, 7.118], [10.291, 7.153, 8.464], [9.817, 0.259, 4.791], [5.145, 3.228, 2.013], [4.794, 0.429, 0.21], [7.628, 6.14, 7.441], [5.625, 7.202, 9.459], [4.937, 5.462, 6.889], [8.919, 8.078, 5.751], [0.647, 6.857, 0.917], [8.27, 0.457, 0.128], [3.584, 8.246, 1.113], [5.237, 0.485, 6.226], [10.322, 0.563, 2.033], [6.785, 10.033, 8.628], [1.986, 9.719, 3.104], [1.25, 3.996, 10.468], [4.638, 0.254, 3.125], [2.88, 5.833, 8.362], [7.491, 4.566, 2.461], [8.738, 7.07, 2.974], [3.457, 3.311, 5.974]], "O": [[6.432, 0.034, 10.281], [6.222, 10.033, 2.796], [1.931, 8.259, 4.064], [3.588, 6.557, 2.146], [8.242, 8.571, 3.886], [8.702, 10.168, 1.701], [6.607, 3.044, 3.087], [0.227, 10.106, 3.472], [4.67, 2.268, 6.984], [4.731, 7.025, 6.146], [1.926, 2.388, 0.221], [0.573, 8.749, 8.658], [7.207, 2.663, 5.719], [9.205, 5.515, 7.801], [5.751, 8.601, 8.355], [2.768, 4.478, 9.631], [7.236, 6.538, 9.208], [5.799, 5.076, 2.149], [2.23, 2.193, 7.141], [2.694, 0.698, 3.804], [7.867, 7.114, 1.472], [10.167, 1.008, 0.212], [0.531, 1.478, 5.272], [7.911, 4.538, 0.63], [8.5, 10.089, 9.084], [2.401, 3.153, 4.566], [6.501, 4.777, 7.113], [10.452, 3.829, 9.405], [7.385, 7.14, 5.938], [3.82, 9.483, 10.333], [2.001, 7.819, 0.312], [3.493, 3.799, 1.754], [7.805, 2.036, 0.73], [8.348, 0.681, 3.998], [8.49, 5.432, 3.484], [0.543, 2.073, 2.755], [5.235, 7.41, 0.681], [5.792, 7.318, 3.435], [6.545, 0.732, 7.408], [1.463, 10.429, 1.345], [10.396, 0.974, 7.744], [1.984, 0.283, 9.218], [10.187, 7.112, 5.041], [3.672, 9.376, 2.467], [7.358, 3.025, 8.833], [3.021, 7.801, 8.156], [4.152, 1.678, 9.592], [9.492, 9.734, 6.101], [1.22, 5.203, 1.211], [5.416, 9.325, 5.644], [4.91, 3.884, 4.946], [1.05, 5.861, 8.11], [9.016, 7.945, 7.58], [9.929, 6.711, 10.188], [3.31, 4.798, 6.915], [0.09, 3.54, 6.782], [4.669, 5.991, 8.658], [5.563, 3.419, 0.252], [3.835, 10.3, 7.221], [1.635, 5.643, 3.853], [4.67, 1.419, 1.737], [10.517, 7.285, 2.509], [5.239, 1.29, 4.563]], "Si": [[0.892, 7.052, 3.997], [7.768, 9.992, 3.088], [5.248, 6.583, 2.158], [1.272, 0.899, 0.031], [1.597, 1.928, 3.967], [10.466, 4.571, 7.992], [7.182, 3.213, 10.386], [0.633, 2.018, 6.851], [6.067, 2.77, 4.634]]}}, "run_times": ["melt and quench on the learned potential PET-MAD-S 1.6, 6 runs (99 to 102 atoms): 2,827 to 8,168 s each on 4 vCPUs (AMD EPYC, Intel Xeon).", "r²SCAN+rVV10 relaxation in VASP, 6 runs (99 to 102 atoms): 148 to 324 s each on 16 vCPUs (AMD EPYC, Intel Xeon).", "r²SCAN response to a field in VASP, 4 runs (99 to 102 atoms): 338 to 561 s each on 16 vCPUs (Intel Xeon).", "r²SCAN+rVV10 force constants in VASP, 4 runs (99 to 102 atoms): 400 to 535 s each on 16 vCPUs (AMD EPYC, Intel Xeon).", "r²SCAN+rVV10 elastic constants in VASP, with no result: 936 s on 16 vCPUs (AMD EPYC).", "HSE06 levels in VASP, 4 runs (99 to 102 atoms): 76 to 144 s each on 16 vCPUs (AMD EPYC, Intel Xeon).", "r²SCAN optical spectrum in VASP, 4 runs (99 to 102 atoms): 220 to 470 s each on 16 vCPUs (AMD EPYC, Intel Xeon).", "r²SCAN+rVV10 elastic constants in VASP, 5 runs (99 to 102 atoms): 489 to 933 s each on 16 vCPUs (AMD EPYC, Intel Xeon)."]}